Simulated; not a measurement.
{"formula": "Sr2BiMgO6", "space_group": "P2_1/c", "property": "Bader charges", "method": {"name": "r²SCAN, with Bader's analysis of the density", "program": "our DFT code", "known_error": "In our tests on over 100 crystals, our DFT code's and VASP's mean charges of an element differed by 0.01 e in the median, and by about 0.3 e at most, in perchlorates, where our DFT code's match a calculation with all the electrons."}, "notes": ["A Bader charge is not an oxidation state: in a salt it's usually smaller, and in an alloy it also counts how the atoms share the space.", "Our own script averages the atoms' charges, and gives any maximum of the density on a bond between two like atoms of a non-metal or metalloid to those atoms.", "Electrons between the atoms, as in an electride, count as an atom's unless the density has a maximum there.", "The values leave out spin–orbit coupling.", "The remaining notes are on the crystal's structure and ground state.", "r²SCAN can give a metal moments that are too large, or that the real one lacks, and can choose the wrong order."], "caution": "The crystal's structure or ground state is in some doubt; see the notes after the results.", "values": {"mean_charges_e": {"Sr": 1.63, "Bi": 2.6, "Mg": 1.77, "O": -1.27}, "mean_basin_volumes_Å3": {"Sr": 16.4, "Bi": 11.8, "Mg": 4.5, "O": 14.4}}, "structure": {"cell": {"a": 5.796, "b": 5.759, "c": 9.958, "beta": 125.2}, "sites": [["Sr", "4e", 0.2577, 0.0274, 0.7516], ["Bi", "2a", 0, 0, 0], ["Mg", "2d", 0.5, 0, 0.5], ["O", "4e", 0.1811, 0.0142, 0.2511], ["O", "4e", 0.2578, 0.7201, 0.0372], ["O", "4e", 0.3157, 0.2217, 0.036]], "relaxed_in": "r²SCAN", "starting_structure": "a calculated one from the Alexandria database"}, "ground_state": {"method": "r²SCAN", "program": "our DFT code", "energy_above_hull_meV_per_atom": 87, "magnetic_order": "ferromagnetic", "kind_of_order_is_decided_in_this_method": false}, "notes_on_the_results": {"notes": ["The remaining notes are on the crystal's structure and ground state.", "The magnetic order is undecided, since the lowest states are too close to rank with confidence.", "The crystal's carriers and moments are those of holes in its anions' p bands. A functional without exact exchange spreads such holes too far, and so can a hybrid on the same symmetric structure. A real crystal would probably trap them, on single anions or in bonds between two, and not be a magnetic metal."]}, "run_times": {"this_property": ["Our DFT code, r²SCAN single point with Bader charges (20 atoms, 336 k-points, spin-polarised): 65 s on 16 vCPUs (AMD EPYC)."]}}